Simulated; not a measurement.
{"formula": "Mo2Ga2C", "space_group": "P6_3/mmc", "property": "relaxed structure and formation energy", "method": {"name": "r²SCAN", "program": "dft", "known_error": "On alloys and other crystals with few anions or none in our tests, it missed measured formation enthalpies by 0.05 eV per atom and volumes by 1.5% on average. Its competing phases and elements may have used any of our builds. Put on one zero, their energies agreed within 0.13 meV per atom in nine of ten, but about one magnetic run in fifty ended in another state."}, "notes": ["A learned potential took the relaxation's first steps, and DFT finished it. No distortion of lower symmetry was looked for, except any that an order of spins or orbitals brings, so the crystal may be unstable against one.", "The hull is built from a list of measured and predicted phases of these elements, in the same method. Most of those were relaxed by a learned potential and then loosely by DFT, which in a few left the potential's cell as it was.", "In our tests the cohesive energies of 22 transition metals missed by 0.4 eV per atom on average, and a compound carries its elements' errors in proportion.", "The states at the Fermi level are averaged over about 0.1 eV.", "The formation energy is relative to bcc Mo, α-Ga and graphite.", "Our list of phases has no other structure of this formula, so none was compared."], "structure": {"cell": {"a": 3.048, "c": 17.96}, "sites": [["Mo", "4f", "1/3", "2/3", 0.0652], ["Ga", "4f", "1/3", "2/3", 0.6817], ["C", "2a", 0, 0, 0]], "relaxed_in": "r²SCAN", "before_relaxation": {"source": "a calculated one from the Materials Cloud three-dimensional crystals database, as copied in the data set Massive Atomic Diversity", "space_group": "P6_3/mmc", "cell": {"a": 3.018, "c": 17.977}, "sites": [["Mo", "4f", "1/3", "2/3", 0.0652], ["Ga", "4f", "1/3", "2/3", 0.6818], ["C", "2a", 0, 0, 0]]}}, "values": {"formation_energy_eV_per_atom": -0.152, "energy_above_hull_meV_per_atom": 22, "cohesive_energy_eV_per_atom": 5.06, "band_gap_eV": 0.0, "states_at_fermi_level_per_eV_per_atom": 0.35, "unenhanced_sommerfeld_coefficient_mJ_per_K2_per_mol_of_atoms": 0.83, "density_g_per_cm3": 7.89, "volume_Å3_per_atom": 14.45, "magnetic_order": "none", "dimensions_of_bonding": 3, "is_polar": false, "nearest_neighbours_Å": {"Mo–C": 2.11, "Ga–Ga": 2.45}, "neighbours": {"Mo": "3 C at 2.11 Å, 3 Ga at 2.73 Å and 9 Mo (3 at 2.93 and 6 at 3.05 Å)", "Ga": "7 Ga (1 at 2.45 and 6 at 3.05 Å) and 3 Mo at 2.73 Å", "C": "6 Mo at 2.11 Å [CMo₆ octahedron]"}, "lowest_mixture_of_other_formulas": [{"formula": "MoGa2", "space_group": "Cmcm", "share_of_atoms": 0.6, "formation_energy_eV_per_atom": -0.184, "structure_is_from": "Alexandria"}, {"formula": "MoC", "space_group": "P-6m2", "share_of_atoms": 0.4, "formation_energy_eV_per_atom": -0.159, "structure_is_from": "the Materials Project"}], "energy_above_that_mixture_meV_per_atom": 22}, "measured": ["Measured: band gap 0 eV (metallic, no gap)."], "notes_on_the_results": {"notes": ["Through its 3 C, Mo shares edges with 3 Mo, and corners with 9 Mo (Mo–C–Mo 92 to 180°). That count leaves out Ga.", "The relaxed crystal is itself among the listed phases, one from OQMD.", "No lower state came from starting with parallel or opposed spins."]}, "run_times": {"relaxation_and_ground_state": ["r²SCAN single point, 11 runs: from 9 s (10 atoms, 768 k-points) to 40 s (10 atoms, 288 k-points, spin-polarised, light settings) on 4 vCPUs, summing to 3.4 min.", "r²SCAN relaxation, 2 runs (10 atoms): 11 s (288 k-points, 6 steps) and 19 s (768 k-points, 5 steps) on 4 vCPUs (AMD EPYC 9R45).", "r²SCAN single point with band energies (10 atoms, 507 k-points, bands at 153 k-points): 19 s on 4 vCPUs (Intel Xeon Platinum 8375C).", "Together these used 17 vCPU-minutes."]}}